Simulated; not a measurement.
{"formula": "V4O3F9", "space_group": "P1", "property": "surface energy and band edges", "of": {"face": "(0 0 1)", "terminations": ["O, with F at 0.43 Å, V at 0.99 Å and F at 1.74 Å beneath it as cut", "F, with V at 0.70 Å, F at 1.36 Å and O at 1.77 Å beneath it as cut"]}, "method": {"name": "r²SCAN+U (U = 1 eV on V) on a slab", "program": "dft"}, "notes": ["The cut breaks 8.4 V–F (1.92 to 1.97 Å) and 4.2 V–O (1.95 Å) bonds per nm², for the two new faces together.", "The slab's two sides differ, so its energy and stress are their means, and any pair of numbers is in the order of the terminations.", "With a U, the d or f electrons at a face may have several states, and no other was sought.", "The slab is bare and stoichiometric. A learned potential (PET-OMat) chose its cut.", "The remaining notes are on the crystal's structure and ground state.", "In our tests on five chlorides and bromides, the gap in r²SCAN with a U was up to 1.5 eV too narrow. We have tested no fluoride, whose gap may be several eV too narrow.", "r²SCAN+U can choose the wrong magnetic order, or give one to a crystal that really has none."], "caution": "Some of these results are doubtful; see the notes after them.", "values": {"mean_surface_energy_J_per_m2": null, "ionisation_energy_eV": null, "electron_affinity_eV": null}, "structure": {"cell": {"a": 5.168, "b": 5.282, "c": 8.854, "alpha": 74.16, "beta": 90.03, "gamma": 61.13}, "sites": [["V", "1a", 0, 0, 0], ["V", "1a", 0.2292, 0.4534, 0.748], ["V", "1a", 0.4824, 0.9823, 0.5044], ["V", "1a", 0.7366, 0.5056, 0.2629], ["O", "1a", 0.1441, 0.2164, 0.9248], ["O", "1a", 0.2711, 0.2501, 0.6298], ["O", "1a", 0.6928, 0.7151, 0.3772], ["F", "1a", 0.1657, 0.2303, 0.3263], ["F", "1a", 0.1883, 0.7216, 0.8801], ["F", "1a", 0.2972, 0.7485, 0.5872], ["F", "1a", 0.3136, 0.7106, 0.1774], ["F", "1a", 0.6481, 0.2365, 0.8367], ["F", "1a", 0.6731, 0.2127, 0.4256], ["F", "1a", 0.7763, 0.2222, 0.1374], ["F", "1a", 0.801, 0.7342, 0.6811], ["F", "1a", 0.8101, 0.7375, 0.079]], "relaxed_in": "r²SCAN+U (U = 1 eV on V)", "starting_structure": "a calculated one from the Materials Project", "slab": {"atoms": 48, "thickness_A": 25.2, "surface_cell": {"a": 5.28, "b": 5.32, "gamma": 58.4}}}, "ground_state": {"method": "r²SCAN+U", "program": "dft", "energy_above_hull_meV_per_atom": 1, "magnetic_order": "ferromagnetic", "kind_of_order_is_decided_in_this_method": false}, "notes_on_the_results": {"notes": ["Those differ slightly, which adds to the error of any difference between the runs, and can by itself fail a check.", "As cut, the slab has an electric field inside, from a polar cut or from charge that passes between its sides, and it wasn't relaxed. Another termination of this face needn't have one. Such a field tilts a slab's levels, and makes its energy depend on its thickness. So its figures are unreliable, and none is given as a value.", "The remaining notes are on the crystal's structure and ground state.", "The magnetic order is undecided, since the lowest states are too close to rank with confidence."], "on_the_method": {"known_error": "None applies, since it gives no value."}}, "run_times": {"this_property": ["The learned potential PET-OMat, first guess at the structure, which DFT may not use (16 atoms): 14 s on 4 vCPUs (Intel Xeon).", "The learned potential PET-OMat, screening and relaxations of candidate slabs, 7 runs (at most 96 atoms): from 2.1 min (1 face) to 16 min (14 faces) on 16 vCPUs, summing to 36 min.", "r²SCAN+U single point, 42 runs (spin-polarised): from 11 s (16 atoms, 48 k-points) to 33 min (80 atoms, 77 k-points, cell with vacuum) on 16 vCPUs, summing to 3.9 h.", "r²SCAN+U single point, 3 runs (spin-polarised, cell with vacuum): from 21 min (80 atoms, 77 k-points) to 54 min (160 atoms, 42 k-points) on 32 vCPUs (AMD EPYC), summing to 1.7 h.", "r²SCAN+U relaxation in a fixed cell, 15 runs (spin-polarised): from 27 s (16 atoms, 72 k-points, 6 steps) to 19 min (80 atoms, 35 k-points, cell with vacuum, 7 steps) on 16 vCPUs (AMD EPYC), summing to 80 min.", "r²SCAN+U single point with band energies, 2 runs (spin-polarised, cell with vacuum): 5.6 min (80 atoms, 24 k-points, bands at 29 k-points) and 12 min (160 atoms, 12 k-points, bands at 17 k-points) on 16 vCPUs (AMD EPYC).", "r²SCAN+U single point with band energies (16 atoms, 32 k-points, bands at 1 k-point, spin-polarised): 15 s on 4 vCPUs (Intel Xeon).", "HSE06 single point with band energies (16 atoms, 32 k-points, bands at 3 k-points, spin-polarised): 81 s on 16 vCPUs (AMD EPYC).", "HSE06 single point, unfinished (96 atoms, 4 k-points, spin-polarised, cell with vacuum): 5.0 h on 32 vCPUs (AMD EPYC).", "r²SCAN+U single point (80 atoms, 12 k-points, spin-polarised, cell with vacuum): 15 min on 16 vCPUs (AMD EPYC).", "HSE06 single point, 2 runs (48 atoms, spin-polarised, cell with vacuum): 2.4 h (8 k-points) and 6.2 h (12 k-points) on 16 vCPUs (AMD EPYC).", "Together these used 456 vCPU-hours.", "These runs were for 11 cuts of its faces together."]}}